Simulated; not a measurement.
{"formula": "PdSnTe", "space_group": "Pbca", "property": "Bader charges", "method": {"name": "r²SCAN, with Bader's analysis of the density", "program": "our DFT code", "known_error": "In our tests on over 100 crystals, our DFT code's and VASP's mean charges of an element differed by 0.01 e in the median, and by about 0.3 e at most, in perchlorates, where our DFT code's match a calculation with all the electrons."}, "notes": ["A Bader charge is not an oxidation state: in a salt it's usually smaller, and in an alloy it also counts how the atoms share the space.", "Our own script averages the atoms' charges, and gives any maximum of the density on a bond between two like atoms of a non-metal or metalloid to those atoms.", "Electrons between the atoms, as in an electride, count as an atom's unless the density has a maximum there.", "The values leave out spin–orbit coupling."], "structure": {"cell": {"a": 6.615, "b": 6.662, "c": 13.059}, "sites": [["Pd", "8c", 0.0041, 0.179, 0.1272], ["Sn", "8c", 0.1403, 0.6796, 0.564], ["Te", "8c", 0.1261, 0.0558, 0.3225]], "relaxed_in": "r²SCAN", "starting_structure": "a calculated one from the Alexandria database"}, "values": {"mean_charges_e": {"Pd": -0.49, "Sn": 0.69, "Te": -0.21}, "mean_basin_volumes_Å3": {"Pd": 20.2, "Sn": 22.4, "Te": 29.3}}, "ground_state": {"method": "r²SCAN", "program": "our DFT code", "energy_above_hull_meV_per_atom": 0, "magnetic_order": "none"}, "notes_on_the_results": {"notes": ["The remaining notes are on the crystal's structure and ground state.", "An estimate puts this formula's other structure higher. It rests on a stored DFT result in our DFT code's r²SCAN+rVV10, shifted by a fit to the scale of our DFT code's r²SCAN. Only the shift depends on a structure that a learned potential relaxed."]}, "run_times": {"this_property": ["Our DFT code, r²SCAN single point with Bader charges (24 atoms, 180 k-points): 38 s on 16 vCPUs (Intel Xeon)."]}}